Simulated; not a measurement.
{"material": "amorphous SiO₂", "defect": "Ba in place of Si", "method": "These results are calculated by density functional theory, in the hybrid HSE06 unless a key names another functional. The film is modelled by 6 periodic cells, with no surface, which were chosen from 12 for a low energy, a wide gap and few dangling bonds. First the learned potential PET-MAD-S 1.6 quenched them from the melt at about 80 K/ps, with springs to keep hot anions from pairing. r²SCAN then aged each by keeping whichever of over 100 local disturbances lowered it, and r²SCAN+rVV10 relaxed it to zero stress. Plain r²SCAN then relaxed its atoms once more. Each site is a random Si atom of a cell. The film only relaxes about the defect, and isn't melted or annealed with it, so an impurity that was there during growth may be bonded otherwise. Our plane-wave PAW DFT code relaxed each charge at fixed volume and spin, first in r²SCAN (500 eV) from distorted starts and from the neighbouring charges' structures, and then in HSE06 (450 eV) from the best of those, at the k-point (¼, ¼, ¼), with Γ too for the band edges. Spin–orbit coupling and zero-point motion are left out. Charged cells have Kumagai and Oba's correction, and vertical levels that of Gake et al., both in our own code, with the film's dielectric constants from perturbation theory in r²SCAN, at Γ in one to three of its cells.", "known_error": "In our tests, mostly on vacancies, H and main-group guests in oxides and nitrides, a site's thermodynamic level in HSE06 moved by 0.05 eV in VASP at the same structures (root mean square), by 0.2 in a cell four times as large, and by 0.2 with 60% more starts, which moved a mean of six sites by 0.1. Most hardly moved, and a few by 1 eV or more. Those starts moved HSE06's vertical levels by 0.4 eV, and formation energies in both HSE06 and r²SCAN by 0.2, apart from two sites in Si₃N₄. Where we compared them, HSE06's gaps of such cells lay from about 1.5 eV under measured ones (SiO₂ and AlN) to about 1 over (Nb₂O₅), so whether a level near an edge is in a real film's gap isn't settled.", "check_against_measurements": "In HSE06, eleven vertical levels in amorphous oxides were 0.9 eV from measured absorption, photoemission and detrapping energies (root mean square), which misses our bar of 0.6, though an absorption also has the attraction that these leave out. The error in a change was 1.2 eV, against 2.1 for predicting none. HSE06's thermodynamic levels in two silicate glasses failed against redox potentials in melts: under 80% of pairs were in order, and changes were worse than predicting none. A melt compensates each charge and these cells don't, and the errors follow the defect's charge, by about 1 eV for each unit.", "warnings": ["Some of these results are doubtful; see the notes after them."], "definitions": "A level is the Fermi level at which two relaxed charges are equal in energy, whatever barrier lies between them. A vertical level keeps the atoms of its first charge, and has no attraction between electron and hole. Each method's edges are its own highest filled and lowest empty levels of the same cell with nothing added. They can be tail states, and they and the film's own traps can lie on the miscoordinated atoms that a fast quench leaves. U is the level at which a charge gains an electron less that at which it loses one. It is given only at sites where every carrier is on or beside the defect, and the spin on the Ba changes in both steps with no bond between anions made or broken, so its mean needn't be the difference of the mean levels. A carrier counts as spread if under about half of it lies in a sphere of 15 atoms' volume. So small a cell can't hold a shallow, hydrogen-like state. A state with no unpaired electron is spin-restricted. Each method has its own state of each charge, which is the lowest that it found, except that one with a spread carrier has to be 0.7 eV lower to count, and one with a carrier trapped elsewhere 0.5 eV. Charges that weren't tried can be lower, as the film itself can trap further carriers. A bond is any contact within 0.45 Å of the covalent radii's sum that no third atom bridges at over 80°. Formation energies have the Fermi level at the method's own valence edge, and exchange atoms with bcc Ba and Si. They leave out what the glass itself gained, where undoing the defect shows a gain. If the Ba held all the change, its formal valence would be the charge plus 4. An atom's spin or share is that in its Voronoi cell.", "charges_tried": ["0", "−1", "−2"], "site": "6 of 6", "place_angstrom": [-0.22, 8.99, 2.05], "bonds_of_the_Si_that_was_there_in_r2scan": "O at 1.60, O at 1.62, O at 1.67, O at 1.67 Å", "the_host_cells_atoms_by_number_of_bonds_in_r2scan": {"O": {"2": 72}, "Si": {"4": 36}}, "structure_before_relaxing_made_from_the_r2scan_host": {"lattice_angstrom": [[11.895, -0.315, -0.535], [-0.315, 11.763, -0.245], [-0.535, -0.245, 11.568]], "positions_angstrom": {"O1": [7.01, 2.31, 7.44], "O2": [3.79, 7.68, 5.48], "O3": [6.27, 6.72, 5.61], "O4": [5.13, 6.77, 0.76], "O5": [3.93, 9.84, 2.13], "O6": [6.2, 2.15, 0.77], "O7": [4.77, 0.91, 2.58], "O8": [8.99, 0.63, 6.83], "O9": [10.83, 5.07, 5.82], "O10": [11.4, 1.51, 8.77], "O11": [4.18, 3.23, 3.4], "O12": [0.66, 2.2, 5.0], "O13": [10.05, 10.08, 6.47], "O14": [0.04, 6.63, 8.41], "O15": [2.13, 10.5, 0.28], "O16": [8.41, 5.44, 6.81], "O17": [2.08, 1.24, 6.97], "O18": [3.14, 10.77, 6.29], "O19": [2.69, 3.73, 0.5], "O20": [10.22, 3.77, 8.01], "O21": [8.09, 3.7, -0.16], "O22": [11.34, 9.87, 0.41], "O23": [8.19, 1.07, -0.55], "O24": [7.39, 6.51, 1.95], "O25": [7.14, 1.1, 5.07], "O26": [2.71, 5.65, 10.67], "O27": [1.07, 5.8, 0.58], "O28": [11.13, 7.71, 5.82], "O29": [10.66, 0.18, 4.89], "O30": [2.34, 1.82, 2.39], "O31": [4.39, 5.68, 4.0], "O32": [10.57, 6.44, 10.13], "O33": [2.72, 7.92, 7.86], "O34": [10.15, 0.17, 10.63], "O35": [3.76, 1.35, 0.21], "O36": [8.92, 3.07, 5.81], "O37": [5.31, 3.92, 5.64], "O38": [3.78, 5.61, 7.1], "O39": [8.96, 4.37, 2.26], "O40": [5.44, 11.28, 0.52], "O41": [9.53, -0.34, 1.28], "O42": [0.64, 4.11, 9.96], "O43": [2.88, 8.02, 0.55], "O44": [6.59, 4.36, 3.34], "O45": [10.07, 8.13, 8.19], "O46": [5.7, 10.63, 5.77], "O47": [10.46, 4.79, 0.2], "O48": [4.04, 7.93, 10.1], "O49": [5.84, 2.22, 9.77], "O50": [2.49, 10.02, 9.41], "O51": [0.55, 3.34, 7.46], "O52": [8.44, 6.0, 4.28], "O53": [2.68, 3.6, 5.96], "O54": [6.37, 9.0, 1.28], "O55": [4.45, 3.1, 7.88], "O56": [3.46, 1.0, 4.77], "O57": [0.42, 8.62, 10.13], "O58": [10.0, 2.28, 0.91], "O59": [5.52, 7.82, 3.32], "O60": [1.1, 1.72, 0.12], "O61": [11.25, 7.17, 1.14], "O62": [8.12, 10.59, 4.76], "O63": [6.15, 10.86, 3.13], "O64": [8.51, 7.96, 6.07], "O65": [1.36, 9.08, 2.39], "O66": [5.13, 0.51, 7.88], "O67": [4.7, 9.65, 8.07], "O68": [0.16, 11.23, 9.79], "O69": [-0.16, 0.5, 3.05], "O70": [0.94, 11.39, 4.85], "O71": [10.65, 9.41, 2.6], "O72": [1.41, 6.48, 6.14], "Si73": [6.69, 2.12, 11.11], "Si74": [2.58, 0.16, 5.86], "Si75": [11.22, 7.31, 8.96], "Si76": [2.59, 9.38, 1.37], "Si77": [11.45, 6.03, 0.0], "Si78": [4.05, 4.07, 6.67], "Si79": [5.48, 10.26, 1.8], "Si80": [9.93, 8.48, 6.62], "Si81": [5.12, 0.99, 1.01], "Si82": [1.14, 10.05, 10.3], "Si83": [6.65, 11.24, 4.6], "Si84": [9.39, 3.79, 0.82], "Si85": [8.01, 1.81, 6.27], "Si86": [10.57, 10.74, 1.59], "Si87": [7.88, 6.53, 5.71], "Si88": [9.61, 0.86, 0.18], "Si89": [4.62, 10.83, 6.95], "Si90": [1.51, 4.69, 11.2], "Si91": [9.32, 11.23, 5.64], "Si92": [5.01, 7.03, 4.63], "Si93": [6.11, 7.49, 1.82], "Si94": [2.91, 6.91, 6.63], "Si95": [7.85, 5.31, 2.94], "Si96": [2.47, 2.16, 0.8], "Si97": [-0.25, 3.35, 8.85], "Si98": [0.13, 0.71, 4.62], "Si99": [1.46, 2.62, 6.36], "Si100": [9.59, 4.33, 6.61], "Si101": [5.17, 4.27, 4.07], "Si102": [5.61, 2.02, 8.21], "Si103": [-0.3, 0.79, 10.53], "Si104": [3.52, 8.88, 8.88], "Si105": [3.64, 1.73, 3.36], "Si106": [3.45, 6.96, 11.27], "Si107": [-0.07, 6.61, 6.78], "Ba108": [-0.22, 8.99, 2.05]}}, "gap_in_hse06_ev": 7.48, "gap_in_r2scan_ev": 6.37, "levels": [{"charges": "0/−1", "above_valence_edge_in_hse06_ev": 3.74, "below_conduction_edge_in_hse06_ev": 3.74, "above_valence_edge_in_r2scan_ev": 2.71, "notes_on_hse06": ["Here the spin changes on the atoms beside the Ba, and hardly on the Ba itself."]}, {"charges": "−1/−2", "above_valence_edge_in_hse06_ev": 4.46, "below_conduction_edge_in_hse06_ev": 3.02, "above_valence_edge_in_r2scan_ev": 3.7, "notes_on_hse06": ["Here the spin changes on the atoms beside the Ba, and hardly on the Ba itself."]}], "vertical_levels": [{"from_charge": "−1", "to_charge": "0", "above_valence_edge_in_hse06_ev": 1.53, "below_conduction_edge_in_hse06_ev": 5.95}, {"from_charge": "−1", "to_charge": "−2", "above_valence_edge_in_hse06_ev": 6.64, "below_conduction_edge_in_hse06_ev": 0.84}, {"from_charge": "−2", "to_charge": "−1", "above_valence_edge_in_hse06_ev": 2.68, "below_conduction_edge_in_hse06_ev": 4.8}], "states_in_hse06": [{"charge": "0", "unpaired_electrons": 0, "carriers": "on or beside the defect", "lowest_of_the_charges_tried_at_fermi_levels": "below 3.74 eV", "formation_energy_in_r2scan_ev": 3.43, "bonds_of_the_added_Ba": "O at 2.34, O at 2.41, O at 2.73, O at 2.79, O at 3.25 Å", "new_bonds_between_anions": ["O22–O65 at 1.46 Å"], "other_minima": [{"uncorrected_energy_over_this_in_hse06_ev": 0.72, "unpaired_electrons": 0}, {"uncorrected_energy_over_this_in_hse06_ev": 0.97, "unpaired_electrons": 2}], "unpaired_electrons_tried_in_either_method": [0, 2], "starts": {"HSE06": 3, "r²SCAN": 24}, "largest_force_ev_per_angstrom": 0.034, "relaxed_positions_of_atoms_that_moved_over_0.15_angstrom": {"O4": [4.91, 6.91, 0.79], "O5": [3.87, 10.0, 2.02], "O8": [8.88, 0.5, 6.95], "O12": [0.66, 2.25, 5.17], "O15": [2.27, 10.68, -0.08], "O16": [8.36, 5.35, 6.68], "O21": [8.19, 3.51, -0.37], "O22": [11.96, 10.01, 0.84], "O23": [8.23, 0.85, -0.44], "O24": [7.2, 6.48, 1.9], "O26": [2.54, 5.82, 10.71], "O27": [1.03, 5.77, 0.74], "O29": [10.64, 0.29, 5.14], "O32": [10.62, 6.46, 10.28], "O34": [10.17, 0.29, 10.5], "O39": [8.88, 4.38, 2.03], "O41": [9.9, -0.57, 1.12], "O43": [2.63, 8.19, 0.66], "O45": [9.98, 7.98, 8.22], "O47": [10.56, 4.5, -0.04], "O48": [3.8, 8.15, 10.2], "O49": [5.86, 1.93, 9.78], "O50": [2.34, 10.09, 9.03], "O51": [0.7, 3.5, 7.54], "O58": [9.95, 2.14, 0.99], "O60": [1.21, 1.73, -0.04], "O61": [10.91, 6.71, 1.4], "O65": [1.22, 9.96, 2.18], "O68": [0.05, 11.27, 9.59], "O69": [-0.18, 0.63, 3.24], "O70": [0.85, 11.4, 5.04], "O71": [10.43, 9.68, 3.01], "Si73": [6.77, 1.93, 11.09], "Si76": [2.53, 9.71, 1.16], "Si77": [11.35, 5.91, 0.14], "Si82": [1.08, 10.14, 10.03], "Si84": [9.42, 3.66, 0.68], "Si86": [10.76, 10.69, 1.87], "Si88": [9.71, 0.73, 0.19], "Si95": [7.79, 5.27, 2.8], "Si98": [0.07, 0.77, 4.81], "Si106": [3.21, 7.14, 11.34], "Ba108": [0.01, 8.1, 3.76]}}, {"charge": "−1", "unpaired_electrons": 1, "carriers": "on or beside the defect", "lowest_of_the_charges_tried_at_fermi_levels": "above 3.74 eV and below 4.46 eV", "formation_energy_in_r2scan_ev": 6.14, "correction_included_in_hse06_ev": 0.19, "bonds_of_the_added_Ba": "O at 2.37, O at 2.39, O at 2.63, O at 2.76, O at 2.99 Å", "atoms_with_most_spin": [{"atom": "O22", "spin": 0.6, "from_the_added_atom_angstrom": 2.8, "bonds": "Si at 1.60, Ba at 2.76 Å"}, {"atom": "O71", "spin": 0.41, "from_the_added_atom_angstrom": 2.6, "bonds": "Si at 1.59, Ba at 2.63 Å"}], "other_minima": [{"uncorrected_energy_over_this_in_hse06_ev": 0.34, "unpaired_electrons": 1, "carriers": "some trapped elsewhere in the film"}], "unpaired_electrons_tried_in_either_method": [1], "starts": {"HSE06": 3, "r²SCAN": 12}, "largest_force_ev_per_angstrom": 0.016, "relaxed_positions_of_atoms_that_moved_over_0.15_angstrom": {"O4": [5.17, 6.91, 0.75], "O5": [4.24, 9.91, 1.73], "O6": [6.3, 2.26, 0.71], "O7": [4.94, 0.96, 2.56], "O8": [8.87, 0.62, 7.06], "O13": [9.86, 10.01, 6.86], "O14": [0.05, 6.59, 8.57], "O19": [2.97, 3.64, 0.32], "O22": [11.09, 9.68, 1.03], "O23": [8.25, 1.17, -0.77], "O27": [1.22, 5.57, 0.64], "O28": [11.08, 7.76, 6.05], "O29": [10.75, 0.12, 5.37], "O30": [2.47, 1.8, 2.27], "O31": [4.46, 5.7, 3.86], "O32": [10.74, 6.37, 10.42], "O35": [3.94, 1.22, 0.17], "O40": [5.87, 11.43, 0.52], "O41": [9.29, -0.36, 1.17], "O42": [0.79, 4.07, 9.91], "O45": [9.93, 7.89, 8.41], "O47": [10.66, 4.44, 0.02], "O54": [6.67, 9.01, 1.3], "O58": [9.83, 2.2, 1.0], "O60": [1.25, 1.74, 0.04], "O61": [11.26, 6.47, 1.57], "O62": [8.13, 10.58, 4.99], "O63": [6.31, 10.86, 3.14], "O65": [1.99, 9.23, 2.8], "O69": [-0.64, 0.5, 3.3], "O71": [9.66, 9.61, 2.91], "O72": [1.34, 6.61, 6.19], "Si75": [11.21, 7.22, 9.17], "Si76": [2.71, 9.43, 1.44], "Si77": [11.57, 5.78, 0.23], "Si79": [5.78, 10.31, 1.71], "Si80": [9.82, 8.4, 6.89], "Si81": [5.33, 1.01, 0.99], "Si86": [10.12, 10.68, 1.83], "Si90": [1.66, 4.62, 11.17], "Si91": [9.26, 11.2, 5.95], "Si96": [2.66, 2.1, 0.69], "Si98": [-0.05, 0.69, 4.76], "Si107": [-0.1, 6.64, 6.96], "Ba108": [-0.07, 8.44, 3.71]}}, {"charge": "−2", "unpaired_electrons": 0, "lowest_of_the_charges_tried_at_fermi_levels": "above 4.46 eV", "formation_energy_in_r2scan_ev": 9.84, "correction_included_in_hse06_ev": 1.05, "bonds_of_the_added_Ba": "O at 2.39, O at 2.41, O at 2.58, O at 2.66, O at 3.04, O at 3.15 Å", "unpaired_electrons_tried_in_either_method": [0], "starts": {"HSE06": 3, "r²SCAN": 8}, "largest_force_ev_per_angstrom": 0.015, "relaxed_positions_of_atoms_that_moved_over_0.15_angstrom": {"O4": [5.17, 6.92, 0.71], "O5": [4.29, 9.8, 1.71], "O8": [8.83, 0.62, 7.04], "O11": [4.37, 3.09, 3.49], "O12": [0.67, 2.0, 4.93], "O13": [9.96, 10.08, 6.69], "O19": [2.96, 3.68, 0.26], "O22": [11.13, 9.66, 0.99], "O27": [1.15, 5.58, 0.49], "O28": [11.08, 7.75, 5.97], "O29": [10.73, 0.45, 5.37], "O30": [2.5, 1.92, 2.27], "O31": [4.51, 5.62, 3.88], "O32": [10.65, 6.44, 10.34], "O35": [3.91, 1.24, 0.14], "O38": [3.63, 5.57, 7.15], "O40": [5.83, 11.39, 0.5], "O42": [0.83, 4.05, 9.78], "O44": [6.75, 4.29, 3.52], "O45": [9.97, 8.03, 8.34], "O47": [10.56, 4.5, -0.09], "O51": [0.46, 3.22, 7.36], "O54": [6.72, 8.99, 1.34], "O56": [3.38, 0.87, 4.65], "O58": [9.87, 2.26, 1.01], "O60": [1.25, 1.79, 0.04], "O61": [11.24, 6.46, 1.51], "O62": [8.15, 10.64, 4.92], "O63": [6.3, 10.87, 3.13], "O65": [2.05, 9.16, 2.81], "O69": [-0.17, 0.75, 2.97], "O70": [0.83, 11.24, 4.89], "O71": [10.41, 10.5, 3.4], "Si75": [11.19, 7.29, 9.12], "Si76": [2.73, 9.38, 1.44], "Si77": [11.51, 5.81, 0.13], "Si79": [5.8, 10.28, 1.7], "Si80": [9.86, 8.49, 6.79], "Si81": [5.27, 0.96, 0.99], "Si86": [10.53, 10.84, 1.79], "Si90": [1.65, 4.63, 11.07], "Si91": [9.32, 11.31, 5.83], "Si96": [2.65, 2.15, 0.68], "Si98": [-0.13, 0.47, 4.61], "Si99": [1.39, 2.5, 6.26], "Ba108": [-0.13, 8.54, 3.58]}}], "notes_on_the_results": {"warnings": ["HSE06 often shares a hole between two O in silica, as at five of our six sites of Al there, where spin resonance finds it on one."]}}